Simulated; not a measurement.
{"formula": "Ba6Ni7F26", "space_group": "Immm", "property": "effective masses", "method": {"name": "r²SCAN+U without spin–orbit coupling or phonons, as the bare bands' conductivity masses, averaged over each edge's carriers at 300 K", "program": "The DFT code and BoltzTraP2 26.3.1"}, "notes": ["A carrier's mass is the harmonic mean over directions.", "The distance to the next band is the least at one k-point, among the states within 0.1 eV of the edge.", "A density-of-states mass is that of one band with both spins which would hold as many carriers.", "The moments are held in their order, which a real crystal may have lost at 300 K. Another order, even of nearly the same energy, can halve or double a heavy mass.", "Values are capped at 50 mₑ. A heavier mass is only rough, and the interpolation's noise can make it far too light.", "These masses can depend strongly on the U, and with the same U two codes differed by a quarter in one of our tests. Real carriers in such a crystal may hop as small polarons, which are left out.", "Coordinates of k are in the reciprocal axes of the conventional cell.", "The remaining notes are on the crystal's structure and ground state.", "In our tests on five chlorides and bromides, the gap in r²SCAN with a U was up to 1.5 eV too narrow. We have tested no fluoride, whose gap may be several eV too narrow.", "r²SCAN+U can choose the wrong magnetic order, or give one to a crystal that really has none."], "caution": "Some of these results are doubtful; see the notes after them.", "values": {"electron_mass_mₑ": 9.9, "electron_masses_by_direction_mₑ": {"along a": 3.4, "along b": "over 50", "along c": "over 50"}, "electron_density_of_states_mass_mₑ": 6.1, "effective_density_of_conduction_states_at_300_K_per_cm3": 3.8e+20, "conduction_bottom_at": "zone-boundary point k = (0.5, 0.5, 0)", "distance_to_the_next_conduction_band_of_its_spin_eV": 0.06, "distance_to_the_conduction_bottom_of_the_other_spin_eV": 0.16, "hole_mass_mₑ": 7.3, "hole_masses_by_direction_mₑ": {"along b": 3.6, "along a": 7.3, "along c": "over 50"}, "hole_density_of_states_mass_mₑ": 5.7, "effective_density_of_valence_states_at_300_K_per_cm3": 3.4e+20, "valence_top_at": "zone-boundary point k = (0.5, 0, 0.5)", "distance_to_the_next_valence_band_of_its_spin_eV": 0.01, "distance_to_the_valence_top_of_the_other_spin_eV": 0.15}, "structure": {"cell": {"a": 5.867, "b": 12.201, "c": 15.056}, "sites": [["Ba", "4i", 0, 0, 0.1463], ["Ba", "8l", 0, 0.2387, 0.3517], ["Ni", "2b", 0, 0.5, 0.5], ["Ni", "4f", 0.2525, 0.5, 0], ["Ni", "4g", 0, 0.2322, 0], ["Ni", "4j", 0.5, 0, 0.274], ["F", "4i", 0, 0, 0.4091], ["F", "4j", 0.5, 0, 0.1317], ["F", "4j", 0.5, 0, 0.4089], ["F", "8l", 0, 0.2204, 0.1289], ["F", "8n", 0.2507, 0.1121, 0], ["F", "8n", 0.2623, 0.3356, 0], ["F", "16o", 0.2351, 0.385, 0.2429]], "relaxed_in": "r²SCAN+U (U = 2.4 eV on Ni)", "starting_structure": "a guess, made by putting other elements into another crystal's structure, and relaxing or resizing it with learned potentials"}, "ground_state": {"method": "r²SCAN+U", "program": "dft", "energy_above_hull_meV_per_atom": 0, "magnetic_order": "ferrimagnetic"}, "notes_on_the_results": {"notes": ["The conduction band comes within 0.02 eV of its bottom at the zone-boundary point k = (0.5, 0, 0.5) too.", "Electrons, whose edge lies at the zone-boundary point k = (0.5, 0.5, 0): 3.41 mₑ along a, 110 along b and over 2600 along c, with a harmonic mean of 9.89. Their band comes within 0.02 eV of that edge at the zone-boundary point k = (0.5, 0, 0.5), where the gap counts as direct. Their density-of-states mass, that of one band with both spins which would hold as many carriers as all their valleys do, is 6.09 mₑ. At the edge's own wavevector, the next band of its spin lies 0.20 eV higher. Among the states within 0.1 eV of the edge, that vertical distance falls to about 0.06 eV. The other spin's edge lies about 0.16 eV higher.", "Holes, whose edge lies at the zone-boundary point k = (0.5, 0, 0.5): 3.64 mₑ along b, 7.31 along a and over 3900 along c, with a harmonic mean of 7.28. Their density-of-states mass, that of one band with both spins which would hold as many carriers as all their valleys do, is 5.72 mₑ. At the edge's own wavevector, the next band of its spin lies 0.18 eV lower. Among the states within 0.1 eV of the edge, that vertical distance falls to about 0.01 eV. The other spin's edge lies about 0.15 eV lower.", "HSE06 puts the valence top at zone-boundary point k = (0, 0, 1), so the holes' masses may differ from these."], "on_the_method": {"known_error": "We have no test on magnets or on bands as narrow as its electrons' and holes', whose masses depend strongly on the functional and the U, and whose real carriers often hop as small polarons."}}, "run_times": {"this_property": ["r²SCAN+U single point with band energies, 8 runs (39 atoms, 80 k-points, spin-polarised): from 34 s (bands at 2 k-points) to 2.9 min (bands at 160 k-points) on 16 vCPUs (AMD EPYC), summing to 16 min.", "BoltzTraP2, band interpolation and Boltzmann transport (39 atoms, 27 bands, 268 irreducible k-points): 9 s on 4 vCPUs (AMD EPYC).", "Together these used 4.4 vCPU-hours."]}}